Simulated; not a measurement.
{"formula": "Tl2Ce2PaS6", "space_group": "C2/m", "property": "effective masses", "method": {"name": "r²SCAN+rVV10 without spin–orbit coupling or phonons, as the bare bands' conductivity masses, averaged over each edge's carriers at 300 K", "program": "The DFT code and BoltzTraP2 26.3.1"}, "notes": ["A carrier's mass is the harmonic mean over directions.", "The distance to the next band is the least at one k-point, among the states within 0.1 eV of the edge.", "A density-of-states mass is that of one band with both spins which would hold as many carriers.", "The moments are held in their order, which a real crystal may have lost at 300 K. Another order, even of nearly the same energy, can halve or double a heavy mass.", "Values are capped at 50 mₑ. A heavier mass is only rough, and the interpolation's noise can make it far too light.", "In reality an actinide's 5f bands are much changed by spin–orbit coupling and by correlation, which are left out, so the figures for any edge that is made of them are only a rough guide.", "Coordinates of k are in the reciprocal axes of the conventional cell.", "The remaining notes are on the crystal's structure and ground state.", "Few compounds of Pa have been made, so a missing competing phase is likelier than usual.", "r²SCAN leaves the 4f electron of trivalent Ce at the Fermi level, which can make an insulator a metal. A partly filled 4f shell has several states in r²SCAN, and a calculation can end in one that is up to 0.1 eV per atom above the lowest.", "A partly filled 5f shell has several states in r²SCAN, and a calculation can end in one that is up to 0.1 eV per atom above the lowest, with another gap and another ranking of the magnetic orders.", "r²SCAN puts the filled 5f levels of protactinium too high and the empty ones too low, so the real gap may be much wider than r²SCAN's.", "The ground state's two gaps alone don't show whether spin–orbit coupling has inverted the bands.", "With spin–orbit coupling a gap in r²SCAN+rVV10 is usually too narrow, unless the bands are inverted, so it needn't be nearer the real one than the gap without.", "r²SCAN+rVV10 can choose the wrong magnetic order, or give one to a crystal that really has none."], "caution": "Some of these results are doubtful; see the notes after them.", "values": {"electron_mass_mₑ": 5.2, "electron_masses_by_direction_mₑ": {"at 12° from [10−1]": 3.3, "along b": 5.2, "at 8° from [101]": 12}, "electron_density_of_states_mass_mₑ": 4.8, "effective_density_of_conduction_states_at_300_K_per_cm3": 2.6e+20, "conduction_bottom_at": "zone-boundary point k = (0, 0, 0.5)", "distance_to_the_next_conduction_band_of_its_spin_eV": 0.0, "distance_to_the_conduction_bottom_of_the_other_spin_eV": 0.27, "hole_mass_mₑ": 12, "hole_masses_by_direction_mₑ": {"at 2° from a": 8.2, "along b": 8.6, "at 2° from the normal to the ab plane": "over 50"}, "hole_density_of_states_mass_mₑ": 6.3, "effective_density_of_valence_states_at_300_K_per_cm3": 3.9e+20, "valence_top_at": "Γ", "distance_to_the_next_valence_band_of_its_spin_eV": 0.22, "distance_to_the_valence_top_of_the_other_spin_eV": 1.73}, "structure": {"cell": {"a": 7.221, "b": 12.455, "c": 7.737, "beta": 108.28}, "sites": [["Tl", "4g", 0, 0.1689, 0], ["Ce", "4h", 0, 0.3343, 0.5], ["Pa", "2c", 0, 0, 0.5], ["S", "4i", 0.2484, 0, 0.2963], ["S", "8j", 0.2262, 0.1615, 0.6997]], "relaxed_in": "r²SCAN+rVV10", "starting_structure": "a calculated one from the Alexandria database"}, "ground_state": {"method": "r²SCAN+rVV10", "program": "dft", "energy_above_hull_meV_per_atom": 71, "magnetic_order": "ferromagnetic", "kind_of_order_is_decided_in_this_method": false}, "notes_on_the_results": {"notes": ["The valence band comes within 0.02 eV of its top at the zone-boundary point k = (0, 0, 0.5) too.", "Holes, whose edge lies at Γ: 8.23 mₑ at 2° from a, 8.61 along b and 210 at 2° from the normal to the ab plane, with a harmonic mean of 12.4. Their band comes within 0.02 eV of that edge at the zone-boundary point k = (0, 0, 0.5), where the gap counts as direct. Their density-of-states mass, that of one band with both spins which would hold as many carriers as all their valleys do, is 6.28 mₑ. At the edge's own wavevector, the next band of its spin lies 0.28 eV lower. Among the states within 0.1 eV of the edge, that vertical distance falls to about 0.22 eV. The other spin's edge lies about 1.73 eV lower.", "HSE06 puts the conduction bottom at zone-boundary point k = (0, 1, 0), so the electrons' masses may differ from these.", "HSE06 puts the valence top at zone-boundary point k = (0, 0, 0.5), so the holes' masses may differ from these.", "The gap of these bands, 0.48 eV, is well under HSE06's, 2.07, so their edges may be other states than the real ones, or have other shapes.", "The conduction band may be cerium's 4f, which r²SCAN misplaces.", "The remaining notes are on the crystal's structure and ground state.", "The ground state's moments on protactinium are the spins alone, without the orbital moments that spin–orbit coupling brings. The real moments on protactinium, and their order, may be quite different, or they may vanish.", "The magnetic order is undecided, since the lowest states are too close to rank with confidence."], "on_the_method": {"known_error": "We have no test on magnets or on bands as narrow as its electrons' and holes', whose masses depend strongly on the functional, and whose real carriers often hop as small polarons."}}, "run_times": {"this_property": ["r²SCAN+rVV10 single point with band energies, 6 runs (11 atoms, 120 k-points, spin-polarised): from 77 s (bands at 1 k-point) to 3.2 min (bands at 320 k-points) on 16 vCPUs (Intel Xeon), summing to 15 min.", "BoltzTraP2, band interpolation and Boltzmann transport (11 atoms, 14 bands, 353 irreducible k-points): 9 s on 4 vCPUs (Intel Xeon).", "Together these used 3.9 vCPU-hours."]}}